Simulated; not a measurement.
{"formula": "YVO4", "space_group": "I4_1/amd", "property": "the optical frequencies, with the atoms that move in each", "method": {"name": "lattice dynamics at Γ, starting from the crystal as relaxed in RPBE", "program": "our DFT code", "run_in": "RPBE", "as_run": ["Our DFT code calculated the vibrations at Γ by perturbation theory in RPBE, for the relaxed crystal."], "in_general": "The harmonic frequencies at the zone centre of the primitive cell are calculated in the ground state's own method and magnetic order, for a metal or an insulator. They leave out the longitudinal shift, anharmonicity and the rest of the zone, so they can't show that a crystal is stable. Against 15 or more crystals' measurements, r²SCAN's and HSE06's highest frequency was typically 2 or 3% off, more if soft. Our DFT code gives the force constants, or VASP the forces on displaced atoms, from which our own scripts take them. The scripts impose the crystal's symmetry and the acoustic sum rule, and find the modes."}, "notes": ["Our DFT code calculated the vibrations at Γ by perturbation theory in RPBE, for the relaxed crystal."], "structure": {"origin_choice": 2, "cell": {"a": 7.27, "c": 6.358}, "sites": [["Y", "4a", 0, 0.75, 0.125], ["V", "4b", 0, 0.25, 0.375], ["O", "16h", 0, 0.067, 0.2016]], "relaxed_in": "RPBE", "starting_structure": "a measured one from the Crystallography Open Database"}, "values": {"lowest_optical_vibration_at_Γ_in_cm⁻¹": 110, "highest_vibration_at_Γ_without_the_longitudinal_shift_in_cm⁻¹": 857}, "notes_on_the_results": {"notes": ["Optical vibrations at Γ in cm⁻¹, each with the element that has the largest share of its kinetic energy: 110 (100% O), 127 (×2, 69% Y), 141 (92% Y), 156 (×2, 80% O), 173 (×2, 48% Y), 180 (100% O), 200 (52% Y), 214 (×2, 53% O), 229 (×2, 92% O), 243 (53% O), 260 (100% O), 302 (×2, 84% O), 342 (100% O), 356 (100% O), 375 (×2, 87% O), 423 (67% O), 431 (100% O), 461 (80% O), 742 (×2, 66% O), 769 (59% O), 777 (66% O), 797 (×2, 69% O), 841 (100% O), 857 (100% O). In a polar crystal these are the transverse frequencies.", "Each element's frequency in cm⁻¹, if one of its atoms moved in every primitive cell, all in step, with the other atoms held, as a root mean square over sites and directions: Y 158, V 490 and O 469. The root mean square of all the frequencies at Γ, with the three acoustic ones as zero, is 437 cm⁻¹."]}, "run_times": {"this_calculation": ["Our DFT code, RPBE DFPT Γ-point phonons with their ground state (12 atoms, 5×5×5 k-mesh): 25 s on 16 vCPUs (AMD EPYC)."]}}